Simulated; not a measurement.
{"formula": "La6Ru2Ag", "space_group": "C2/m", "property": "plasma frequency and Fermi velocity", "method": {"name": "r²SCAN", "program": "The DFT code and BoltzTraP2 26.3.1", "known_error": "In our tests on 28 metals, its plasma frequencies missed the measured ones by 13% in the median and were mostly too high, most of all in the magnets Fe and FeSn, at 1.7 and 2.6 times the measured."}, "notes": ["BoltzTraP2 interpolated the bands from 580 irreducible k-points. The sums over the Fermi surface are at 300 K, without spin–orbit coupling. The plasma frequency is Drude's, unscreened. All electrons are taken to have one mean free path λ, which isn't calculated. Correlations that make electrons heavier are left out."], "values": {"plasma_frequency_eV": 2.35, "rms_fermi_velocity_1e5_m_per_s": 2.86, "resistivity_times_mean_free_path_1e-16_ohm_m2": 27.3, "lowest_plasma_frequency_eV": 2.11, "highest_plasma_frequency_eV": 2.68, "resistivity_times_mean_free_path_along_best_axis_1e-16_ohm_m2": 22.9, "resistivity_times_mean_free_path_along_worst_axis_1e-16_ohm_m2": 31.7}, "structure": {"cell": {"a": 10.349, "b": 5.486, "c": 9.046, "beta": 99.05}, "sites": [["La", "4i", 0.0449, 0, 0.3451], ["La", "4i", 0.2918, 0, 0.661], ["La", "4i", 0.3498, 0, 0.1201], ["Ru", "4i", 0.3857, 0, 0.3911], ["Ag", "2a", 0, 0, 0]], "relaxed_in": "r²SCAN", "starting_structure": "a calculated one from the Alexandria database"}, "ground_state": {"method": "r²SCAN", "program": "dft", "energy_above_hull_meV_per_atom": 13, "magnetic_order": "none"}, "notes_on_the_results": {"notes": ["The plasma frequency is 2.68 eV at 2° from c, 2.21 at 2° from the normal to the bc plane and 2.11 along b, with a root mean square of 2.35. On their own k-mesh, these sums have 0.73 states per eV and atom at the Fermi level.", "The resistivity times λ is 22.9 × 10⁻¹⁶ Ω m² along c, 29.0 normal to the bc plane and 31.7 along b, with a harmonic mean of 27.3."]}, "run_times": {"this_property": ["r²SCAN single point with band energies, 5 runs (9 atoms, 200 k-points): from 15 s (bands at 86 k-points) to 35 s (bands at 320 k-points) on 16 vCPUs (AMD EPYC), summing to 2.2 min.", "BoltzTraP2, band interpolation and Boltzmann transport, 3 runs (9 atoms): from 4 s (6 bands, 86 irreducible k-points) to 4 s (7 bands, 580 irreducible k-points) on 4 vCPUs (AMD EPYC), summing to 12 s.", "Together these used 37 vCPU-minutes."]}}